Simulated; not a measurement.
{"material": "amorphous La₀.₇Al₀.₃O₁.₅ on SiGe", "family": "amorphous insulators on silicon, germanium and other cubic channels", "design": {"channel": "SiGe", "host": "La", "guest": "Al", "share": 0.3, "nitrogen": 0}, "what": "band alignment of amorphous La₀.₇Al₀.₃O₁.₅ and SiGe(001), as the mean of 10 stacks", "method": "A stack is periodic, with two abrupt interfaces on SiGe(001), and has no native oxide, interlayer, hydrogen or fixed charge. The insulator has just enough extra anions to take the electrons of the faces' cut bonds. The channel is an unstrained, ordered cell of eight atoms, and not a random alloy. The insulator was melted and quenched between the faces by the learned potential PET-MAD, with every mass set to 25 u, under restraints that keep the channel whole, its back bonds free of anions, the anions apart and the film unpolarised. Then r²SCAN relaxed it for up to about eight steps at one k-point, with the channel's inner planes held, and lined up the two sides by the potentials at their atoms. The insulator's edges are medians over 6 cells of the glass alone, which PET-MAD quenched and r²SCAN relaxed. They are from PBE0 with 1/ε∞ of exact exchange, in one snapshot of PET-MAD's zero-point and 300 K vibrations. The channel's edges are HSE06's at r²SCAN's lattice, with the valence edge raised as spin–orbit coupling raises r²SCAN's. The code is our DFT code, but for the channel's lattice and spin–orbit shift and the glass's ε∞, which are VASP's. The optical permittivity is from r²SCAN in VASP.", "check_against_measurements": {"summary": "This method failed its check, against internal photoemission from one group on 12 channels and photoemission from seven groups on silicon. Between channels, a change in the insulator's conduction edge over the channel's valence edge was 0.68 eV off (root mean square), where 0.5 was allowed and predicting no change gives 0.70. A change of insulator was 0.69 eV off for electrons, against 0.64, and 0.87 for holes, against 0.92. Without silica, both were about twice as far off as predicting no change. Against internal photoemission, the conduction edges of insulators other than silica lay 0.5 eV too low on silicon, on average, and 0.5 eV too high on germanium. Barriers for holes were 0.7 eV too high on average, and Al₂O₃'s and HfO₂'s on silicon 0.9 to 2.3 eV too high. Nine of the alloy channels weren't compared, SiGe among them. The channel's gap, which the barrier for electrons subtracts, is unchecked, as are the density, the permittivity and the bonds.", "properties": {}}, "caveats": ["The potential feels no long-range field, and it sets where the ions near the interface end up, and so the interface's dipole. Melting eight pairs again in r²SCAN moved their mean barriers by up to 0.7 eV, and the standard errors leave that out.", "A stack has a gap if r²SCAN gives it over 0.3 eV at its one k-point. The others are averaged in, and the mean is unsound if they are the majority.", "By our own rule, a cell is partly crystallised if its cations' strongest Bragg peak is over half a perfect crystal's. Glassy ones have 0.15 to 0.4 of it, and some lie between.", "The hybrid's gaps of these glasses can miss those of real films by about 2 eV either way. Silica's is 9.9 eV against a measured 8.9 (Afanas'ev and Stesmans, 2000)."], "percent_of_stacks_with_a_gap": 100.0, "channel_gap_ev": 0.881, "values": {"electron_barrier_ev": 2.36, "hole_barrier_ev": 2.265, "insulator_gap_ev": 5.506, "density_g_cm3": 5.406, "optical_permittivity": 3.782}, "standard_errors_of_sampling": {"electron_barrier_ev": 0.103, "hole_barrier_ev": 0.092, "insulator_gap_ev": 0.126, "density_g_cm3": 0.049, "optical_permittivity": 0.034}, "standard_deviation_between_stacks_ev": 0.191, "with_the_glass_edges_from": {"r2scan": {"electron_barrier_ev": 1.81, "hole_barrier_ev": 1.359}, "hse06": {"electron_barrier_ev": 2.145, "hole_barrier_ev": 2.069}, "dielectric_dependent_pbe0_at_rest": {"electron_barrier_ev": 2.549, "hole_barrier_ev": 2.528}}, "partly_crystallised_but_counted_with_the_rest": {"stacks": "0 of 10", "cells_of_the_glass": "0 of 6"}, "definitions": "The barrier for holes is the channel's valence edge less the insulator's, and that for electrons is the insulator's conduction edge less the channel's. By our own rule, the glass's valence edge passes over one filled level for every 20 anions, which in oxides usually puts it 0.2 to 0.7 eV under the highest, and with nitrogen can put it further. Its conduction edge passes over up to as many empty levels that are spread over fewer than ten atoms.", "run_times": ["r²SCAN and HSE06 on the channel's crystal in our DFT code (8 atoms): 40 s on 16 vCPUs (AMD EPYC).", "melt, quench and vibrations of the glass with PET-MAD, 6 runs (100 atoms): 1,392 to 1,941 s each on 4 vCPUs (AMD EPYC).", "r²SCAN relaxation of the glass in our DFT code, 6 runs (100 atoms): 110 to 1,092 s each on 16 vCPUs (AMD EPYC, Intel Xeon).", "levels of the glass in our DFT code, once with HSE06 and twice with dielectric-dependent PBE0, 6 runs (100 atoms): 223 to 820 s each on 16 vCPUs (AMD EPYC, Intel Xeon).", "melt and quench of the insulator on the channel with PET-MAD, 10 runs (219 atoms): 545 to 1,950 s each on 16 vCPUs (AMD EPYC, Intel Xeon).", "r²SCAN relaxation of the stack in our DFT code, 10 runs (219 atoms): 144 to 429 s each on 16 vCPUs (AMD EPYC, Intel Xeon)."]}